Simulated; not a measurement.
{"formula": "Eu2BiVO6", "space_group": "Cmc2_1", "property": "band gap", "method": {"name": "HSE06, without phonons or spin–orbit coupling, but for the values that name the coupling", "program": "our DFT code", "known_error": "In our tests on three rock-salt chalcogenides of divalent europium, HSE06's gap was 1 to 1.5 eV narrower than the measured one, and we have no test on its other compounds."}, "notes": ["The least direct gap is taken within one spin.", "With divalent europium this gap depends on the code: VASP's is usually about 0.3 eV narrower than our DFT code's.", "HSE06 can hold up moments and open a false gap in a compound that is really a metal, as many with one d electron or a mixed valence are.", "That is with the moments along c, and is only an estimate, since a magnet's band edges may be other states in the two methods.", "Coordinates of k are in the reciprocal axes of the conventional cell.", "The remaining notes are on the crystal's structure and ground state.", "r²SCAN can make the volume of a compound of divalent Eu 5% too small.", "r²SCAN puts europium's filled 4f states too high, so the real gap may be much wider than r²SCAN's.", "r²SCAN can choose the wrong magnetic order, or give one to a crystal that really has none."], "values": {"band_gap_eV": 1.0, "gap_type": "indirect", "valence_top_at": "zone-boundary point k = (0, 1, 0)", "conduction_bottom_at": "Γ", "least_direct_gap_eV": 1.07, "least_direct_gap_at": "Γ", "band_gap_with_spin_orbit_eV": 1.0}, "structure": {"cell": {"a": 9.21, "b": 12.011, "c": 5.661}, "sites": [["Eu", "8b", 0.1929, 0.1088, 0], ["Bi", "4a", 0, 0.4112, 0.0212], ["V", "4a", 0, 0.1859, 0.4511], ["O", "4a", 0, 0.0508, 0.3306], ["O", "4a", 0, 0.1904, 0.7586], ["O", "8b", 0.1471, 0.4942, 0.7592], ["O", "8b", 0.1528, 0.2488, 0.3272]], "relaxed_in": "r²SCAN", "starting_structure": "a guess, made by putting other elements into another crystal's structure, and relaxing or resizing it with learned potentials"}, "ground_state": {"method": "r²SCAN", "program": "our DFT code", "energy_above_hull_meV_per_atom": 52, "band_gap_eV": 0.13, "band_gap_with_spin_orbit_eV": 0.13, "magnetic_order": "ferromagnetic"}, "notes_on_the_results": {"notes": ["Both edges belong to the majority spin.", "Spin–orbit coupling doesn't change the gap in r²SCAN on this structure, and so is taken not to change HSE06's.", "The coupling changes the ground state's gap by at most a third, and on average narrows its direct gaps by under a third of the least one, so the bands are taken not to be inverted by it."]}, "run_times": {"this_property": ["Our DFT code, HSE06 single point with band energies (20 atoms, 36 k-points, bands at 4 k-points, spin-polarised): 1.9 min on 16 vCPUs (Intel Xeon).", "Our DFT code, PBEsol+U single point (20 atoms, 8 k-points, spin-polarised): 27 s on 4 vCPUs (Intel Xeon).", "Our DFT code, HSE06 single point (20 atoms, 36 k-points, spin-polarised): 1.9 min on 16 vCPUs (Intel Xeon).", "Together these used 62 vCPU-minutes."]}}